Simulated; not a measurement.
{"formula": "Ba3SmRu2O9", "space_group": "P6_3/mmc", "property": "infrared spectrum", "method": {"name": "r²SCAN, from the harmonic vibrations at Γ and the Born charges, with those charges from Berry phases, and with the electronic permittivity in PBEsol+U (U = 3.5 eV on Ru)", "program": "our DFT code", "known_error": "In our tests of r²SCAN on 200 measured infrared and Raman lines of 41 crystals, half of the frequencies were within 1.6% and nine in ten within 7%, soft ones worst, but no intensity was compared with a measurement; none of those tests used our PAW files with 4f in the core or was on a magnet."}, "notes": ["By symmetry, the optical modes are 5A1g + 6E1g + 8E2g, seen in Raman spectra alone; 6A2u + 8E1u, seen in infrared spectra alone; and A1u + 2A2g + 6B1g + 2B1u + B2g + 6B2u + 7E2u, seen in neither.", "Only a few kinds of bond are examined in naming a mode's motion, so it may also stretch others.", "The magnetic order has less symmetry than the atoms, and the modes are averaged over its domains, so any splitting that it causes is left out.", "The lines are at their harmonic, transverse frequencies, and a negative one is imaginary. Stability away from Γ wasn't calculated. Intensities are areas, averaged over directions and for a mole of the formula as it's written. A relative one has the largest as 100, and is null where symmetry forbids the line. Brackets give the direction of the field that is absorbed. Only the main shares of the kinetic energy are given.", "The remaining notes are on the crystal's structure and ground state.", "Sm is calculated as trivalent, with its 4f electrons held in the core, so their moment and levels are left out. Its PAW file is pslibrary's, regenerated with an added f projector that was set by agreement with VASP.", "Sm's empty 4f level may really lie below the conduction band, and narrow the gap.", "r²SCAN can choose the wrong magnetic order, or give one to a crystal that really has none."], "caution": "Some of these results are doubtful; see the notes after them.", "values": {"infrared_active_lines": 14, "strongest_line_cm-1": 603, "its_intensity_km_per_mol": 4862, "total_intensity_km_per_mol": 17262, "highest_polar_longitudinal_frequency_cm-1": 712, "lines": [{"frequency_cm-1": -17, "symmetry": "A2g", "relative_intensity": null, "raman_active": false, "kinetic_energy": "O 100%", "motion": "turns Ru₂O₉ groups"}, {"frequency_cm-1": 52, "symmetry": "E2u", "relative_intensity": null, "raman_active": false, "kinetic_energy": "Ba 30%, O 28%, Sm 25%"}, {"frequency_cm-1": 56, "symmetry": "B1g", "relative_intensity": null, "raman_active": false, "kinetic_energy": "Ba 96%"}, {"frequency_cm-1": 58, "symmetry": "E2g", "relative_intensity": null, "raman_active": true, "kinetic_energy": "Ba 79%"}, {"frequency_cm-1": 59, "symmetry": "E1g", "relative_intensity": null, "raman_active": true, "kinetic_energy": "O 70%, Ru 17%", "motion": "turns Ru₂O₉ groups"}, {"frequency_cm-1": 67, "symmetry": "A2u (∥ c)", "relative_intensity": 4, "raman_active": false, "kinetic_energy": "Ba 72%"}, {"frequency_cm-1": 79, "symmetry": "A1g", "relative_intensity": null, "raman_active": true, "kinetic_energy": "Ba 99%"}, {"frequency_cm-1": 86, "symmetry": "B2u", "relative_intensity": null, "raman_active": false, "kinetic_energy": "Ba 99%"}, {"frequency_cm-1": 88, "symmetry": "B1u", "relative_intensity": null, "raman_active": false, "kinetic_energy": "O 100%", "motion": "turns Ru₂O₉ groups"}, {"frequency_cm-1": 89, "symmetry": "E1u (⊥ c)", "relative_intensity": 2, "raman_active": false, "kinetic_energy": "Ba 88%"}, {"frequency_cm-1": 93, "symmetry": "E1g", "relative_intensity": null, "raman_active": true, "kinetic_energy": "Ba 86%"}, {"frequency_cm-1": 93, "symmetry": "E2u", "relative_intensity": null, "raman_active": false, "kinetic_energy": "Ba 66%, O 24%"}, {"frequency_cm-1": 99, "symmetry": "E2g", "relative_intensity": null, "raman_active": true, "kinetic_energy": "Ba 99%"}, {"frequency_cm-1": 104, "symmetry": "E1u (⊥ c)", "relative_intensity": 16, "raman_active": false, "kinetic_energy": "Ba 62%, O 19%"}, {"frequency_cm-1": 105, "symmetry": "A2u (∥ c)", "relative_intensity": 3, "raman_active": false, "kinetic_energy": "Ba 75%, Ru 16%"}, {"frequency_cm-1": 105, "symmetry": "B1g", "relative_intensity": null, "raman_active": false, "kinetic_energy": "Ba 99%"}, {"frequency_cm-1": 117, "symmetry": "E2g", "relative_intensity": null, "raman_active": true, "kinetic_energy": "O 63%, Ba 19%, Ru 18%"}, {"frequency_cm-1": 130, "symmetry": "B2g", "relative_intensity": null, "raman_active": false, "kinetic_energy": "O 100%", "motion": "bends Ru₂O₉ groups"}, {"frequency_cm-1": 149, "symmetry": "B1g", "relative_intensity": null, "raman_active": false, "kinetic_energy": "Ru 72%, O 25%", "motion": "shifts Ru₂O₉ groups"}, {"frequency_cm-1": 152, "symmetry": "B2u", "relative_intensity": null, "raman_active": false, "kinetic_energy": "Sm 81%"}, {"frequency_cm-1": 163, "symmetry": "E2g", "relative_intensity": null, "raman_active": true, "kinetic_energy": "O 72%, Ru 27%", "motion": "bends Ru₂O₉ groups"}, {"frequency_cm-1": 167, "symmetry": "A1u", "relative_intensity": null, "raman_active": false, "kinetic_energy": "O 100%", "motion": "bends Ru₂O₉ groups"}, {"frequency_cm-1": 172, "symmetry": "E1u (⊥ c)", "relative_intensity": 13, "raman_active": false, "kinetic_energy": "O 70%, Sm 21%", "motion": "bends Ru₂O₉ groups"}, {"frequency_cm-1": 176, "symmetry": "E2u", "relative_intensity": null, "raman_active": false, "kinetic_energy": "Sm 66%, O 30%"}, {"frequency_cm-1": 189, "symmetry": "E1u (⊥ c)", "relative_intensity": 16, "raman_active": false, "kinetic_energy": "O 47%, Sm 46%"}, {"frequency_cm-1": 189, "symmetry": "A2u (∥ c)", "relative_intensity": 17, "raman_active": false, "kinetic_energy": "Sm 73%"}, {"frequency_cm-1": 238, "symmetry": "A2g", "relative_intensity": null, "raman_active": false, "kinetic_energy": "O 100%", "motion": "bends Ru₂O₉ groups"}, {"frequency_cm-1": 244, "symmetry": "B1u", "relative_intensity": null, "raman_active": false, "kinetic_energy": "O 100%", "motion": "bends Ru₂O₉ groups"}, {"frequency_cm-1": 249, "symmetry": "E2u", "relative_intensity": null, "raman_active": false, "kinetic_energy": "O 83%, Ru 15%", "motion": "bends Ru₂O₉ groups"}, {"frequency_cm-1": 254, "symmetry": "E1g", "relative_intensity": null, "raman_active": true, "kinetic_energy": "Ru 64%, O 36%", "motion": "bends Ru₂O₉ groups"}, {"frequency_cm-1": 276, "symmetry": "E1u (⊥ c)", "relative_intensity": 8, "raman_active": false, "kinetic_energy": "O 85%", "motion": "bends Ru₂O₉ groups"}, {"frequency_cm-1": 282, "symmetry": "A1g", "relative_intensity": null, "raman_active": true, "kinetic_energy": "Ru 52%, O 48%", "motion": "bends Ru₂O₉ groups"}, {"frequency_cm-1": 284, "symmetry": "E2u", "relative_intensity": null, "raman_active": false, "kinetic_energy": "Ru 55%, O 42%", "motion": "bends Ru₂O₉ groups"}, {"frequency_cm-1": 298, "symmetry": "B2u", "relative_intensity": null, "raman_active": false, "kinetic_energy": "Ru 44%, O 39%, Sm 17%", "motion": "bends Ru₂O₉ groups"}, {"frequency_cm-1": 309, "symmetry": "E2g", "relative_intensity": null, "raman_active": true, "kinetic_energy": "O 88%", "motion": "bends Ru₂O₉ groups"}, {"frequency_cm-1": 316, "symmetry": "E1g", "relative_intensity": null, "raman_active": true, "kinetic_energy": "O 86%", "motion": "bends Ru₂O₉ groups"}, {"frequency_cm-1": 322, "symmetry": "A2u (∥ c)", "relative_intensity": 20, "raman_active": false, "kinetic_energy": "O 70%, Ru 29%", "motion": "bends Ru₂O₉ groups"}, {"frequency_cm-1": 346, "symmetry": "E2g", "relative_intensity": null, "raman_active": true, "kinetic_energy": "O 89%", "motion": "bends Ru₂O₉ groups"}, {"frequency_cm-1": 347, "symmetry": "E1u (⊥ c)", "relative_intensity": 5, "raman_active": false, "kinetic_energy": "O 85%", "motion": "bends Ru₂O₉ groups"}, {"frequency_cm-1": 353, "symmetry": "B1g", "relative_intensity": null, "raman_active": false, "kinetic_energy": "O 91%", "motion": "bends Ru₂O₉ groups"}, {"frequency_cm-1": 387, "symmetry": "B2u", "relative_intensity": null, "raman_active": false, "kinetic_energy": "O 64%, Ru 36%", "motion": "bends Ru₂O₉ groups"}, {"frequency_cm-1": 398, "symmetry": "A1g", "relative_intensity": null, "raman_active": true, "kinetic_energy": "O 61%, Ru 38%", "motion": "bends Ru₂O₉ groups"}, {"frequency_cm-1": 399, "symmetry": "E2u", "relative_intensity": null, "raman_active": false, "kinetic_energy": "O 100%", "motion": "stretches Ru–O antisymmetrically"}, {"frequency_cm-1": 400, "symmetry": "E1g", "relative_intensity": null, "raman_active": true, "kinetic_energy": "O 100%", "motion": "stretches Ru–O antisymmetrically"}, {"frequency_cm-1": 461, "symmetry": "A2u (∥ c)", "relative_intensity": 33, "raman_active": false, "kinetic_energy": "O 83%, Ru 16%", "motion": "stretches Ru–O"}, {"frequency_cm-1": 501, "symmetry": "B1g", "relative_intensity": null, "raman_active": false, "kinetic_energy": "O 85%", "motion": "stretches Ru–O"}, {"frequency_cm-1": 508, "symmetry": "E1u (⊥ c)", "relative_intensity": 51, "raman_active": false, "kinetic_energy": "O 82%, Ru 18%", "motion": "stretches Ru–O"}, {"frequency_cm-1": 509, "symmetry": "E2g", "relative_intensity": null, "raman_active": true, "kinetic_energy": "O 83%, Ru 17%", "motion": "stretches Ru–O"}, {"frequency_cm-1": 583, "symmetry": "B2u", "relative_intensity": null, "raman_active": false, "kinetic_energy": "O 92%", "motion": "stretches Ru–O symmetrically"}, {"frequency_cm-1": 584, "symmetry": "A1g", "relative_intensity": null, "raman_active": true, "kinetic_energy": "O 94%", "motion": "stretches Ru–O symmetrically"}, {"frequency_cm-1": 584, "symmetry": "E2u", "relative_intensity": null, "raman_active": false, "kinetic_energy": "O 95%", "motion": "stretches Ru–O antisymmetrically"}, {"frequency_cm-1": 603, "symmetry": "E1u (⊥ c)", "relative_intensity": 100, "raman_active": false, "kinetic_energy": "O 95%", "motion": "stretches Ru–O antisymmetrically"}, {"frequency_cm-1": 612, "symmetry": "E1g", "relative_intensity": null, "raman_active": true, "kinetic_energy": "O 95%", "motion": "stretches Ru–O antisymmetrically"}, {"frequency_cm-1": 628, "symmetry": "E2g", "relative_intensity": null, "raman_active": true, "kinetic_energy": "O 95%", "motion": "stretches Ru–O antisymmetrically"}, {"frequency_cm-1": 642, "symmetry": "A2u (∥ c)", "relative_intensity": 67, "raman_active": false, "kinetic_energy": "O 98%", "motion": "stretches Ru–O symmetrically"}, {"frequency_cm-1": 737, "symmetry": "B2u", "relative_intensity": null, "raman_active": false, "kinetic_energy": "O 94%", "motion": "stretches Ru–O symmetrically"}, {"frequency_cm-1": 790, "symmetry": "B1g", "relative_intensity": null, "raman_active": false, "kinetic_energy": "O 95%", "motion": "stretches Ru–O symmetrically"}, {"frequency_cm-1": 797, "symmetry": "A1g", "relative_intensity": null, "raman_active": true, "kinetic_energy": "O 95%", "motion": "stretches Ru–O symmetrically"}]}, "structure": {"cell": {"a": 5.942, "c": 14.7}, "sites": [["Ba", "2b", 0, 0, 0.25], ["Ba", "4f", "1/3", "2/3", 0.1032], ["Sm", "2a", 0, 0, 0], ["Ru", "4f", "1/3", "2/3", 0.6632], ["O", "6h", 0.5108, 0.0216, 0.25], ["O", "12k", 0.1771, 0.3542, 0.5917]], "relaxed_in": "r²SCAN", "starting_structure": "a measured one from the Crystallography Open Database"}, "ground_state": {"method": "r²SCAN", "program": "our DFT code", "energy_above_hull_meV_per_atom": 0, "magnetic_order_without_4f_moments": "antiferromagnetic"}, "notes_on_the_results": {"notes": ["HSE06 gave no electronic permittivity. One of its runs stopped before its end. So PBEsol stood in for HSE06, with a U of 3.5 eV on Ru. In our tests PBEsol+U's value was 8 to 34% above HSE06's in seven magnets, and 81% in one with a narrow gap, so it doesn't compare well with another crystal's in HSE06.", "The Born charges, as means over directions and each element's atoms, are 2.78 for Ba, 6.09 for Sm, 4.55 for Ru and −2.62 for O. A line's dipole needn't follow from the mean Born charges, since their principal values run from 1.57 to 2.97 for Ba and from −5.25 to −1.55 for O.", "The lowest vibration at Γ, at 17i cm⁻¹, is too near zero to tell whether the crystal would distort.", "The remaining notes are on the crystal's structure and ground state.", "Without a U, the gap in r²SCAN of a compound with moments on an open d shell can be several times too narrow.", "The ground state leaves out spin–orbit coupling, which is strong on Ru, and can change or remove the moments, and with them the order and any gap."]}, "run_times": {"this_property": ["Our DFT code, r²SCAN finite-difference Γ-point phonons with their ground state (60 atoms, 48 k-points, spin-polarised): 3.6 h on 16 vCPUs (AMD EPYC).", "Our DFT code, r²SCAN single point with Berry-phase polarisation, 31 runs (60 atoms, 84 k-points, spin-polarised): 52 s to 6.9 min each on 16 vCPUs, summing to 1.7 h.", "Our DFT code, HSE06 single point (60 atoms, 12 k-points, spin-polarised): 80 min on 16 vCPUs (AMD EPYC).", "Our DFT code, HSE06 DFPT permittivity and Born charges with their ground state, unfinished (60 atoms, 12 k-points, spin-polarised): 10 h on 32 vCPUs (AMD EPYC).", "Our DFT code, PBEsol+U single point, 2 runs (60 atoms, spin-polarised): 43 s (12 k-points) and 97 s (48 k-points) on 16 vCPUs.", "Our DFT code, PBEsol+U single point with band energies, 2 runs (60 atoms, 48 k-points, spin-polarised): 79 s (bands at 31 k-points) and 5.7 min (bands at 67 k-points) on 16 vCPUs.", "Our DFT code, PBEsol+U DFPT permittivity and Born charges with their ground state (60 atoms, 36 k-points, 192-point k-mesh for the field's response in a reduced basis, spin-polarised): 27 min on 32 vCPUs (Intel Xeon).", "Together these used 443 vCPU-hours."]}}